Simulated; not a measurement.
{"fragment": "Mo(N(CH3)2)4", "formula": "MoC8H24N4", "covered_by": "CO*, 16 in the cell, or 9.1 a nm²", "face": "Mo(110)", "about": "Part of a network of reactions for the thermal atomic layer deposition of Mo on itself. The slab was cut from the crystal at rev-vdW-DF2's lattice (a = 3.149 Å), and is 6.7 Å thick, with its lowest 50% of atoms held. In rev-vdW-DF2's tests of this slab with Cl, CO and an adatom, a finer k-mesh than the energies' moved an energy of adsorption by up to 0.03 eV (1.5%), a wider cell (where the site was the same) by 0.02 eV (0.8%), and more held layers by 0.02 eV (0.9%), where the percentages are of those energies' mean size. ", "method": "Plane-wave PAW DFT in our DFT code. rev-vdW-DF2 made the structures and vibrations, from starts that learned potentials proposed, and r²SCAN+rVV10, optB88-vdW and RPBE are single points on those structures. optB88-vdW is close kin to rev-vdW-DF2, so their agreement shows little. RPBE has no dispersion, so it binds large fragments too weakly, to the slab and to each other. A star marks what is adsorbed. Energies are electronic, with no zero-point energy unless they say so. PET-MAD ran with D3 dispersion. The slab is Mo100, with its lowest 50 atoms held, in a cell of 1.75 nm² by 30 Å, with a dipole correction. Its k-mesh is 2×2 shifted for structures and 3×3 for energies, which are extrapolated from a Gaussian smearing of 0.2 eV. Each energy had a search for lower electronic states. rev-vdW-DF2's also tested for a magnet, and the other methods have spin only where it found one. In a bond or a structure the slab's atoms are marked (s) and the layer's (l), and z is from the slab's highest atom under the layer alone. Atoms count as bonded within 1.22 times the sum of their covalent radii plus 0.1 Å, and hollows of different stacking aren't told apart. Wavenumbers are with the slab held still, so by the reduced mass the stretch of a bond to one of its atoms is too low, by up to about half where that atom is much the lighter. The layer is held still too, so the stretch of a heavy atom's bond to one of its light atoms can be several times too low. The layer's copies are spectators, and whatever the equation names is added to them. Every structure has that same count, which stay whole on the slab but are arranged anew, and its energy is taken against the layer alone, as its own search arranged it, which needn't be the lowest way. What is added can squeeze the spectators into the rest of a small cell, which can cost more than on a wide face at this coverage. Only a metal atom that is added, bare or in a complex, may bond to spectators, and not if one of its ligands is their like. Any other bond to one counts as another species, and so as another step. Whether such a layer would form, or last at a process's temperature, isn't tested here.", "the_layer_alone_in_rev-vdW-DF2": {"copies_by_their_bonds": {"C to 1 Mo": 5, "C to 3 Mo": 4, "C to 2 Mo": 3, "C to 2 Mo; O to 1 Mo": 2, "C to 3 Mo; O to 1 Mo": 1, "C to 4 Mo; O to 2 Mo": 1}}, "known_errors": ["Against 9 binding energies of H, O and small molecules on Ru, Rh and Ir, derived from measurements, the mean absolute error was 0.33 eV (29% of the mean size) in rev-vdW-DF2, 0.49 (43%) in r²SCAN+rVV10, 0.33 (29%) in optB88-vdW and 0.29 (25%) in RPBE. In rev-vdW-DF2, all of them were too strong. RPBE's error is mostly that of NH₃ and two alkanes, which it binds too weakly or not at all. In rev-vdW-DF2, 7 differences between them of over 0.2 eV (0.61 on average) were 25% off, and 100% had the right sign. So rev-vdW-DF2 missed our pass mark (0.2 eV and 25%, with differences under 50% off and 85% right in sign). Trends between faces are barely tested. No measured case had a halogen, a precursor or a large ligand, or was on Mo or a compound.", "In all 26 whole reactions that were checked against tabulated enthalpies (of metal halides, carbonyls and RuO₄), all four methods put the way from the gaseous precursor to the film too far uphill, by a mean 1.6 to 1.9 eV a molecule (47% to 57% of the mean size). Their spread doesn't show this error, and how it's shared among the steps is unknown.", "That check is of clean faces. Among spectators only two values were checked, water's binding among O on Ru and CO's barrier to burning among O on Rh (with 0.44 of a layer, against the measured 0.5), and the mean absolute error was 0.18 eV (20% of the mean size) in rev-vdW-DF2, 0.33 (37%) in r²SCAN+rVV10, 0.18 (21%) in optB88-vdW and 0.27 (30%) in RPBE. These are too few for a pass.", "A lower arrangement may exist. A fragment that is no step's reactant has seldom had such a start.", "Of 161 random states and tops on covered faces, a search twice as long from another seed found one lower by over 0.1 eV for 29 (18%), by 1.12 eV at most, and only a higher one for 25. It found one for 1 of the 2 that had none.", "In 14 random cases with no spin in the narrower cells, VASP's r²SCAN+rVV10 gave the saddles' heights over their two ends within 0.008 eV of this program's on average (1.0% of their mean size), and 0.04 eV at worst."], "search": "The learned potential PET-MAD relaxed 56 starts, and then 120 changes to the lowest. The starts brought the free molecule down onto the layer or into a hole in it, or took its poses from the clean face, so a lower form may lie behind a barrier. Some were set aside, as it broke up (1 start); two spectators came within bonding distance (1 start). Another learned potential relaxed the lowest again. DFT relaxed 5 of the proposed structures. The given state is from one that was taken from the path of a step.", "reaction": "Mo(N(CH3)2)4(g) → Mo(N(CH3)2)4*", "its_energy_eV": {"covered": {"rev-vdW-DF2": -2.85, "r²SCAN+rVV10": -3.01, "optB88-vdW": -3.03, "RPBE": -0.08, "range": "2.95 eV, 132% of their mean size (0.18 eV without RPBE)", "signs": "agree"}, "clean": {"rev-vdW-DF2": -4.01, "r²SCAN+rVV10": -4.4, "optB88-vdW": -3.98, "RPBE": -0.48}}, "rise_from_the_clean_face_eV": {"rev-vdW-DF2": 1.16, "r²SCAN+rVV10": 1.4, "optB88-vdW": 0.95, "RPBE": 0.39, "range": "1.01 eV, 104% of their mean size (0.45 eV without RPBE)", "signs": "agree"}, "in_rev-vdW-DF2": {"bonded": "no bond to the slab; Mo to a spectator's O", "bonded_on_the_clean_face": "Mo to 4 Mo; N to 1 Mo (×3)", "bonds_to_the_slab_Å": "none, and the nearest contact is 2.28 Å", "own_bonds_Å": {"Mo1–N6": 1.96, "C2–N6": 1.45, "N6–C7": 1.43, "C7–H10": 1.15, "Mo1–N15": 1.92, "C11–N15": 1.46, "N15–C16": 1.46, "Mo1–N24": 1.93, "C20–N24": 1.47, "N24–C25": 1.47, "Mo1–N33": 1.99, "C29–N33": 1.46, "N33–C34": 1.45}, "bader_charge_e": 1.41, "bader_charges_e": {"Mo1": 2.21, "C2": 0.34, "N6": -1.06, "C7": 0.33, "C11": 0.33, "N15": -1.01, "C16": 0.31, "C20": 0.31, "N24": -1.04, "C25": 0.33, "C29": 0.32, "N33": -1.01, "C34": 0.34}, "work_function_eV": {"the_layer_alone": 6.41, "with_it": 4.13}, "wavenumbers_cm-1": "38 43 53 86 94 102 109 117 131 134 137 144 147 157 168 174 181 182 194 198 205 228 235 238 287 291 311 319 337 350 359 365 382 398 409 541 548 573 582 921 927 943 951 1008 1011 1012 1020 1039 1048 1049 1052 1074 1087 1091 1104 1122 1132 1136 1159 1214 1217 1230 1232 1313 1378 1379 1382 1386 1397 1399 1404 1408 1412 1415 1420 1420 1423 1426 1429 1429 1431 1433 1440 1446 1447 1451 1451 2421 2882 2895 2897 2909 2912 2916 2917 2934 2937 2958 2971 2974 2976 2988 2997 3019 3024 3041 3053 3055 3060 3071 3087", "to_the_nearest_spectators_Å": ["Mo1–O(l) 2.00", "H9–O(l) 2.42", "H21–O(l) 2.46"], "structure_Å": "Mo1 0.00 0.00 4.50; C2 -0.72 2.97 4.37; H3 -1.66 3.49 4.63; H4 -0.23 3.53 3.56; H5 -0.05 2.97 5.24; N6 -1.00 1.60 3.96; C7 -2.07 1.45 3.02; H8 -2.37 0.40 2.90; H9 -2.95 2.04 3.32; H10 -1.78 1.87 2.00; C11 2.51 -1.48 5.27; H12 3.39 -1.61 4.61; H13 1.83 -2.33 5.10; H14 2.86 -1.48 6.32; N15 1.85 -0.22 4.95; C16 2.70 0.96 5.08; H17 3.52 0.91 4.35; H18 2.14 1.88 4.89; H19 3.14 1.01 6.10; C20 -1.54 -2.49 3.68; H21 -1.03 -3.46 3.63; H22 -2.60 -2.66 3.91; H23 -1.47 -2.00 2.70; N24 -0.93 -1.68 4.74; C25 -1.22 -2.29 6.04; H26 -2.30 -2.24 6.26; H27 -0.94 -3.36 6.00; H28 -0.66 -1.82 6.85; C29 -1.66 1.05 6.80; H30 -1.57 2.02 7.32; H31 -2.11 0.34 7.51; H32 -2.34 1.16 5.95; N33 -0.35 0.57 6.38; C34 0.52 0.48 7.54; H35 0.06 -0.15 8.32; H36 0.67 1.48 7.99; H37 1.50 0.06 7.29; O(l) 0.16 -0.34 2.53; O(l) -5.30 1.71 2.83; O(l) -0.77 -5.64 2.52"}, "notes": ["Mo(N(CH3)2)4* is bound differently on the clean face (Mo to 4 Mo; N to 1 Mo (×3)), so the two faces' values are of unlike states."], "doubts": ["Some of these results are doubtful; see the notes after them."], "notes_on_the_results": {"doubts": ["In rev-vdW-DF2 1 of 4 starts of Mo(N(CH3)2)4* on the clean face didn't stay as they were. The lowest of those became Mo(N(CH3)2)3* + N(CH3)2*, 0.15 eV above the given state, which may be short-lived."]}, "run_times": ["a search for a fragment's layers with the learned potential PET-MAD (166 atoms): 9,360 s on 16 vCPUs (AMD EPYC).", "anneals by molecular dynamics, and relaxations with a learned potential, and not DFT (132 atoms): 78 s on one shared H100.", "relaxations with a learned potential, and not DFT, 2 runs (132 to 169 atoms): 2 to 3 s each on one shared H100.", "rev-vdW-DF2 relaxation of a slab in our DFT code, 7 runs (132 to 169 atoms): 332 to 1,936 s each on 16 vCPUs (AMD EPYC, Intel Xeon).", "rev-vdW-DF2 single point on a slab in our DFT code, with a search for lower electronic states, 2 runs (132 atoms): 73 to 453 s each on 16 vCPUs (AMD EPYC).", "a search for a fragment's poses with the learned potential PET-MAD (137 atoms): 849 s on 16 vCPUs (AMD EPYC).", "a search for a fragment's poses among spectators with the learned potential PET-MAD (169 atoms): 4,719 s on 16 vCPUs (Intel Xeon).", "a run of our DFT code that needed more memory, 4 runs (132 to 169 atoms): 418 to 9,631 s each on 16 vCPUs (AMD EPYC, Intel Xeon).", "rev-vdW-DF2 relaxation of a slab in our DFT code, 2 runs (169 atoms): 1,220 to 1,893 s each on 32 vCPUs (AMD EPYC).", "rev-vdW-DF2 single point on a slab in our DFT code, with a search for lower electronic states, 2 runs (132 to 169 atoms): 291 to 299 s each on 32 vCPUs (AMD EPYC).", "r²SCAN+rVV10 single point on a slab in our DFT code, with a search for lower electronic states, 2 runs (132 to 169 atoms): 345 to 376 s each on 16 vCPUs (AMD EPYC).", "optB88-vdW single point on a slab in our DFT code, with a search for lower electronic states, 2 runs (132 to 169 atoms): 128 to 240 s each on 16 vCPUs (AMD EPYC, Intel Xeon).", "RPBE single point on a slab in our DFT code, with a search for lower electronic states, 2 runs (132 to 169 atoms): 118 to 160 s each on 16 vCPUs (AMD EPYC).", "rev-vdW-DF2 force constants of an adsorbate by finite differences in our DFT code, 7 runs (169 atoms): 1,387 to 2,897 s each on 16 vCPUs (AMD EPYC, Intel Xeon)."]}